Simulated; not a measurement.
{"material": "amorphous SiO₂/largely crystalline HfO₂ with an oxide layer of 75% Th and 25% B", "family": "dipole layers between amorphous silica and largely crystalline hafnia", "design": {"dopant": "B", "codopant": "Th", "share": 75}, "added_cations_1e14_per_cm2": {"B": 1.81, "Th": 5.44}, "method": "Learned potentials made this structure. NEP89 quenched the two films, and PET-MAD relaxed them, and then, with every mass set to 25 u, melted the middle of the stack at 5000 K, held it at 3200 K for 4.5 ps, cooled it to 1400 K in 9 ps and then to 100 K, and relaxed it. r²SCAN at 500 eV (PAW, Γ point, dipole correction) then relaxed it for up to 12 steps, towards 0.12 eV/Å. Atoms tagged 0 stayed where the potentials put them, and those tagged 2 moved as one body. The undoped stacks' and crystalline oxides' values were calculated beforehand in the DFT code, with the same PAW files. A threshold shift is the vacuum step of a blank, which is the same stack with a layer of HfO₂, less this stack's.", "check_against_measurements": "This method missed its check: for six elements, differences between mean shifts were 0.32 V off, where 0.25 was allowed and predicting no change gives 0.44. That supports a large change's direction, and not its size. The other quantities are unchecked. No measured shift was compared for B. No measured shift was compared for Th.", "limits": "There is no silicon channel, gate metal or fixed charge, and the layer was put at the interface by hand. The potentials have no explicit long-range electrostatics. PET-MAD's energies favour large dipoles more than r²SCAN's do, so it probably exaggerates differences between layers. The slab's free faces can set its gap. The melt's height is fixed by an assumed volume for each oxide, which the added thickness mostly repeats.", "note": "This is one small glass. Its step scatters from glass to glass by 0.6 to 1.2 V, depending on the layer, so only the mean of many is a prediction. A state's shares are as the DFT code divides it among the atoms, and another division would give other shares.", "zero_of_the_shifts": "The blank only adds HfO₂ to HfO₂, which should shift nothing, yet its vacuum step lies 0.26 ± 0.05 V from that of the stack with no layer, for an unknown cause. So the zero of these shifts is unsure by about that much, and those from the blank were mostly more negative than the measured ones.", "threshold_shift_of_all_cells_V": {"mean": -0.376, "standard_error": 0.064, "cells": 128, "mean_from_the_stack_with_no_layer": -0.111}, "r2SCAN": {"vacuum_step_hafnia_less_silica_eV": 0.041, "slab_gap_eV": 3.786, "highest_filled_state_shares": {"O": 0.96, "Si": 0.0, "Hf": 0.04, "Th": 0.0, "B": 0.0}, "lowest_empty_state_shares": {"O": 0.45, "Si": 0.01, "Hf": 0.52, "Th": 0.02, "B": 0.0}, "threshold_shift_V": -0.925, "largest_force_left_eV_per_angstrom": 0.731, "dopants": {"B": {"effective_coordination_number": 2.99, "oxygen_bond_angstrom": 1.375, "share_of_its_oxygens_on_Si": 0.17, "share_of_its_oxygens_on_Hf": 0.17}, "Th": {"effective_coordination_number": 5.28, "oxygen_bond_angstrom": 2.316, "share_of_its_oxygens_on_Si": 0.31, "share_of_its_oxygens_on_Hf": 0.59}}, "Si_O_Si_bridges": 40, "oxygens_on_one_Si": 15, "O_O_bonds": 0}, "structure_from_the_learned_potentials": {"cell_angstrom": [10.5, 10.5, 30.0], "elements": "O Si O O O O Si O O O Si O O Si O O Si Si Si O O Si O O O Si Si O Si O O O Si O O Si Si O O Si O Si O Si O O O O Si Si O O Si O O Si O O Si O O O O O O O Si O O O Si O O O Hf O O O O O Hf O O Hf O O Hf O O O Hf O O O Hf O O O Hf O Hf O O O O O O O O O O O Hf O O Hf Hf Hf O O Hf O O Hf Hf Hf Hf Hf Hf Hf O O O Hf Hf Hf O O O O O O Hf O O O O Th O O O Th Th Th O O B O Th O O O O O O B Th", "tags": "01001000101100110111010010110011010010011000100000010010000101110110111111221222111211221221211221211122211212222211212222212122211111112111121211111111111111111111111", "positions_angstrom": [[7.891, 5.193, 6.61], [9.339, 1.853, 10.775], [6.822, 0.282, 8.34], [1.609, 0.13, 8.29], [1.915, 1.474, 10.557], [0.536, 1.276, 6.169], [8.693, 3.921, 7.274], [8.406, 7.182, 8.311], [4.056, 1.109, 12.032], [0.491, 7.145, 8.204], [8.858, 4.741, 10.357], [7.796, 1.823, 10.179], [2.058, 3.404, 5.66], [9.74, 7.282, 9.25], [9.775, 6.08, 10.376], [7.151, 8.768, 10.07], [4.563, 2.6, 8.549], [4.702, 7.147, 11.92], [3.594, 4.405, 13.326], [8.605, 8.717, 12.505], [5.439, 8.671, 8.043], [1.256, 7.186, 14.663], [3.94, 5.146, 5.521], [1.858, 6.798, 5.931], [2.478, 8.248, 9.759], [4.308, 0.776, 6.22], [7.232, 8.58, 11.683], [4.027, 8.627, 12.188], [6.03, 9.64, 9.194], [7.02, 7.79, 6.137], [6.5, 9.965, 12.297], [7.564, 1.905, 13.396], [7.302, 1.797, 8.606], [10.063, 8.602, 10.094], [4.41, 7.724, 5.776], [0.564, 7.515, 6.607], [0.774, 10.117, 14.774], [9.622, 7.086, 5.979], [4.414, 2.258, 5.471], [3.184, 2.211, 11.278], [9.594, 0.761, 11.901], [1.221, 1.483, 9.093], [6.127, 2.892, 8.646], [3.434, 6.524, 6.257], [4.061, 5.878, 12.68], [3.928, 3.719, 7.594], [5.436, 10.142, 5.863], [4.317, 1.161, 7.812], [8.194, 6.815, 6.731], [3.628, 3.622, 6.005], [8.135, 2.38, 7.322], [2.693, 4.525, 14.633], [0.884, 2.815, 6.589], [3.536, 6.479, 7.867], [10.151, 1.495, 9.419], [1.424, 10.497, 6.668], [8.848, 4.271, 8.835], [2.868, 0.084, 5.932], [5.616, 8.594, 6.426], [9.483, 3.444, 11.21], [0.703, 9.109, 6.35], [0.257, 5.916, 14.789], [2.804, 3.486, 12.19], [4.958, 10.086, 10.292], [10.112, 3.799, 6.501], [4.05, 2.815, 10.047], [3.586, 7.319, 9.22], [1.507, 2.741, 8.105], [4.596, 6.758, 10.299], [8.042, 0.949, 18.753], [4.806, 10.152, 12.288], [6.294, 7.331, 12.179], [4.72, 4.011, 17.146], [0.686, 2.3, 16.805], [10.009, 0.673, 22.999], [8.262, 10.056, 22.712], [3.581, 3.5, 19.712], [6.51, 9.734, 24.524], [8.26, 7.333, 22.52], [8.257, 2.083, 22.513], [8.87, 5.5, 14.883], [3.93, 9.455, 16.695], [9.032, 4.071, 16.285], [4.759, 8.587, 24.101], [9.977, 5.915, 20.766], [1.596, 0.208, 16.021], [1.258, 8.589, 24.105], [1.258, 4.81, 22.715], [6.468, 0.753, 20.908], [4.758, 10.058, 22.71], [8.258, 3.334, 24.099], [7.528, 0.034, 15.374], [8.26, 4.808, 22.713], [2.413, 6.954, 15.806], [8.418, 7.156, 20.445], [3.01, 2.042, 24.468], [3.014, 7.293, 24.477], [8.01, 9.07, 19.882], [6.509, 5.922, 23.004], [3.297, 0.246, 20.861], [8.012, 2.211, 20.416], [9.766, 0.855, 20.818], [4.757, 4.809, 22.714], [6.506, 7.294, 24.472], [6.508, 2.042, 24.467], [0.398, 5.493, 18.15], [3.004, 6.451, 20.877], [4.755, 7.334, 22.517], [5.129, 6.862, 17.767], [4.757, 2.083, 22.513], [10.005, 2.041, 24.472], [1.258, 10.058, 22.712], [3.008, 0.673, 22.998], [1.256, 7.336, 22.522], [7.916, 4.778, 13.431], [8.988, 4.873, 18.126], [8.26, 8.586, 24.103], [3.459, 7.723, 17.398], [3.008, 9.735, 24.525], [1.255, 2.086, 22.515], [4.757, 3.334, 24.099], [10.01, 9.733, 24.528], [10.006, 7.291, 24.481], [9.708, 9.978, 19.439], [10.008, 5.924, 23.007], [1.27, 6.578, 19.717], [1.257, 3.336, 24.101], [6.511, 0.671, 22.997], [3.008, 5.924, 23.006], [8.302, 0.117, 13.45], [10.472, 8.223, 19.876], [2.814, 5.842, 18.352], [5.2, 8.609, 19.937], [6.284, 10.099, 19.206], [3.579, 8.652, 20.858], [4.558, 1.964, 20.319], [6.508, 4.482, 24.526], [6.758, 6.105, 20.769], [9.135, 3.359, 19.281], [0.431, 8.554, 15.112], [5.015, 0.993, 18.587], [10.008, 4.481, 24.529], [8.136, 8.378, 16.972], [3.007, 4.482, 24.528], [9.526, 9.808, 17.405], [2.482, 8.3, 19.163], [8.369, 6.865, 18.356], [8.746, 1.556, 16.568], [7.348, 4.962, 10.783], [8.055, 7.163, 15.468], [1.537, 7.389, 13.074], [1.128, 8.935, 11.585], [6.658, 3.484, 12.271], [2.37, 4.297, 16.784], [1.462, 10.204, 13.326], [6.535, 9.37, 17.368], [1.745, 1.51, 16.424], [3.0, 2.045, 16.413], [5.024, 5.259, 19.336], [6.892, 4.509, 17.831], [4.76, 10.363, 13.954], [6.25, 3.211, 20.233], [6.568, 2.525, 16.501], [4.968, 3.635, 13.638], [9.903, 0.508, 14.713], [6.058, 3.67, 17.107], [5.017, 0.591, 15.948]]}, "structure_after_r2SCAN": {"cell_angstrom": [10.5, 10.5, 30.0], "elements": "O Si O O O O Si O O O Si O O Si O O Si Si Si O O Si O O O Si Si O Si O O O Si O O Si Si O O Si O Si O Si O O O O Si Si O O Si O O Si O O Si O O O O O O O Si O O O Si O O O Hf O O O O O Hf O O Hf O O Hf O O O Hf O O O Hf O O O Hf O Hf O O O O O O O O O O O Hf O O Hf Hf Hf O O Hf O O Hf Hf Hf Hf Hf Hf Hf O O O Hf Hf Hf O O O O O O Hf O O O O Th O O O Th Th Th O O B O Th O O O O O O B Th", "tags": "01001000101100110111010010110011010010011000100000010010000101110110111111221222111211221221211221211122211212222211212222212122211111112111121211111111111111111111111", "positions_angstrom": [[7.891, 5.193, 6.61], [9.331, 1.876, 10.755], [6.822, 0.282, 8.34], [1.609, 0.13, 8.29], [1.921, 1.442, 10.562], [0.536, 1.276, 6.169], [8.693, 3.921, 7.274], [8.406, 7.182, 8.311], [4.087, 1.167, 12.0], [0.491, 7.145, 8.204], [8.855, 4.738, 10.36], [7.797, 1.844, 10.169], [2.058, 3.404, 5.66], [9.74, 7.282, 9.25], [9.766, 6.075, 10.362], [7.106, 8.729, 10.07], [4.563, 2.6, 8.549], [4.571, 7.193, 11.952], [3.456, 4.466, 13.402], [8.501, 8.699, 12.483], [5.439, 8.671, 8.043], [1.072, 7.529, 14.367], [3.94, 5.146, 5.521], [1.858, 6.798, 5.931], [2.494, 8.397, 9.597], [4.308, 0.776, 6.22], [7.123, 8.548, 11.684], [3.961, 8.708, 12.191], [6.03, 9.64, 9.194], [7.02, 7.79, 6.137], [6.427, 9.957, 12.263], [7.469, 1.862, 13.192], [7.302, 1.797, 8.606], [10.045, 8.619, 10.074], [4.41, 7.724, 5.776], [0.564, 7.515, 6.607], [0.688, 10.428, 14.595], [9.622, 7.086, 5.979], [4.414, 2.258, 5.471], [3.165, 2.25, 11.29], [9.64, 0.708, 11.792], [1.221, 1.483, 9.093], [6.127, 2.892, 8.646], [3.434, 6.524, 6.257], [3.909, 5.931, 12.708], [3.928, 3.719, 7.594], [5.436, 10.142, 5.863], [4.317, 1.161, 7.812], [8.194, 6.815, 6.731], [3.628, 3.622, 6.005], [8.135, 2.38, 7.322], [2.504, 4.618, 14.667], [0.884, 2.815, 6.589], [3.536, 6.479, 7.867], [10.155, 1.506, 9.401], [1.424, 10.497, 6.668], [8.848, 4.271, 8.835], [2.868, 0.084, 5.932], [5.616, 8.594, 6.426], [9.521, 3.449, 11.191], [0.703, 9.109, 6.35], [0.106, 6.243, 14.465], [2.75, 3.503, 12.209], [4.93, 10.13, 10.224], [10.112, 3.799, 6.501], [4.003, 2.846, 10.033], [3.556, 7.349, 9.201], [1.507, 2.741, 8.105], [4.484, 6.794, 10.336], [7.873, 1.368, 18.552], [4.762, 10.19, 12.36], [6.172, 7.324, 12.204], [4.606, 4.242, 16.873], [0.485, 2.359, 16.907], [9.724, 1.113, 22.787], [7.977, 10.497, 22.5], [3.281, 3.785, 19.214], [6.225, 10.175, 24.312], [7.976, 7.773, 22.308], [7.972, 2.524, 22.301], [8.762, 5.728, 14.692], [3.715, 9.839, 16.708], [9.028, 4.372, 16.156], [4.474, 9.028, 23.889], [9.723, 6.347, 20.588], [1.395, 0.336, 15.98], [0.973, 9.029, 23.893], [0.973, 5.251, 22.503], [6.197, 1.184, 20.691], [4.474, 10.498, 22.498], [7.973, 3.775, 23.887], [7.628, -0.049, 15.228], [7.974, 5.248, 22.5], [2.243, 7.432, 15.476], [8.169, 7.562, 20.237], [2.725, 2.482, 24.256], [2.728, 7.734, 24.265], [7.804, 9.504, 19.785], [6.224, 6.362, 22.792], [3.044, 0.666, 20.621], [7.763, 2.632, 20.208], [9.497, 1.308, 20.628], [4.472, 5.25, 22.501], [6.221, 7.734, 24.26], [6.223, 2.483, 24.254], [0.222, 5.83, 18.026], [2.748, 6.842, 20.679], [4.47, 7.775, 22.305], [4.927, 7.255, 17.567], [4.472, 2.524, 22.3], [9.72, 2.481, 24.259], [0.973, 10.499, 22.5], [2.723, 1.113, 22.786], [0.97, 7.777, 22.31], [7.798, 4.718, 13.405], [8.786, 5.318, 17.922], [7.975, 9.027, 23.891], [3.21, 8.036, 17.156], [2.722, 10.175, 24.313], [0.97, 2.526, 22.303], [4.472, 3.775, 23.886], [9.726, 10.174, 24.316], [9.721, 7.732, 24.269], [9.505, 10.373, 19.292], [9.723, 6.365, 22.794], [1.027, 6.977, 19.55], [0.972, 3.777, 23.889], [6.226, 1.112, 22.785], [2.722, 6.365, 22.793], [8.27, 0.119, 13.336], [10.276, 8.642, 19.73], [2.653, 6.206, 18.136], [4.956, 9.015, 19.751], [6.105, 10.446, 19.044], [3.314, 9.054, 20.628], [4.295, 2.34, 20.057], [6.223, 4.923, 24.314], [6.485, 6.528, 20.548], [8.842, 3.902, 19.2], [0.153, 8.879, 14.753], [4.857, 1.365, 18.384], [9.723, 4.922, 24.316], [7.958, 8.821, 16.63], [2.722, 4.923, 24.316], [9.359, 10.151, 17.276], [2.254, 8.661, 18.944], [8.171, 7.293, 18.164], [8.68, 1.854, 16.383], [7.338, 4.946, 10.77], [7.952, 7.344, 15.352], [1.421, 7.716, 12.79], [1.217, 9.33, 11.373], [6.488, 3.508, 12.227], [2.23, 4.405, 16.9], [1.505, 10.535, 13.228], [6.363, 9.767, 17.204], [1.542, 1.604, 16.459], [2.782, 2.166, 16.43], [4.881, 5.637, 19.074], [6.728, 4.859, 17.56], [4.75, 10.471, 13.98], [5.956, 3.632, 19.985], [6.511, 2.815, 16.284], [4.842, 3.706, 13.709], [9.861, 0.879, 14.508], [5.946, 3.963, 16.856], [4.795, 0.926, 15.938]]}, "run_times": ["melt and quench of 2 cells with the learned potential PET-MAD, 64 runs (167 atoms): 2,367 to 5,486 s each on 4 vCPUs (AMD EPYC, Intel Xeon).", "r²SCAN relaxation, 128 runs (167 atoms): 151 to 1,305 s each on 16 vCPUs (AMD EPYC, Intel Xeon).", "HSE06 single point, 4 runs (167 atoms): 779 to 1,494 s each on 16 vCPUs (AMD EPYC, Intel Xeon)."]}